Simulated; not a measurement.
{"formula": "Rb3SmEr2S6", "space_group": "C2/m", "property": "orbital make-up of the electronic states", "method": {"name": "r²SCAN+rVV10, with Löwdin's projections of the states", "program": "our DFT code", "known_error": "In our tests on 61 crystals, our DFT code and VASP agreed within 0.05 eV on a centre and 1 point on a share nine times in ten, but another choice of orbitals often changes a share by 10 to 60% of itself, and typically moves a centre by 0.1 eV, or by 0.3 for an early metal's d and 0.7 for a metal's p."}, "notes": ["Our DFT code projects the states on free atoms' orbitals, made orthogonal by Löwdin's method, and our own script averages over energy, so counts and shares are approximate.", "A shell's centre is the mean energy of the middle 80% of its filled states, over all its element's atoms, and its marks are the means around their 10% and 90% points. Its count includes its share of the bonds, so a formally empty shell has one too.", "Energies are from the valence-band top, and states are counted down to −17 eV. A shell may have gaps between its marks, so its centre is a mean and needn't be a level. Weight in a distant band can pull a mark far out, and the centre too.", "The shares of the highest filled and the lowest empty state are means over any states that are degenerate with them. Those within 0.3 eV can differ, since a flatter band nearby can outweigh that state.", "The rest of the states lies in shells that aren't named, such as most elements' outer s, or in no orbital, as between the atoms. Most metals' empty p shells aren't projected on, so their neighbours' counts and shares take in part of that weight.", "The d shells of Sm and Er are wide enough to take in part of the neighbours' states, so their weight in the filled states can be too high.", "These states are calculated without spin–orbit coupling, which would split Rb 4p.", "The remaining notes are on the crystal's structure and ground state.", "Sm and Er are calculated as trivalent, with their 4f electrons held in the core, so those moments and levels are left out. Their PAW files are pslibrary's, regenerated with an added f projector that was set by agreement with VASP.", "Sm's empty 4f level may really lie below the conduction band, and narrow the gap.", "The gap in r²SCAN+rVV10 is usually too narrow, unless a real 4f level lies inside it."], "structure": {"cell": {"a": 7.002, "b": 12.127, "c": 7.961, "beta": 107.06}, "sites": [["Rb", "2a", 0, 0, 0], ["Rb", "4g", 0, 0.3349, 0], ["Sm", "2d", 0, 0.5, 0.5], ["Er", "4h", 0, 0.1668, 0.5], ["S", "4i", 0.2234, 0, 0.6934], ["S", "8j", 0.2353, 0.3294, 0.694]], "relaxed_in": "r²SCAN+rVV10", "starting_structure": "a calculated one from the Alexandria database"}, "values": {"filled_shells": {"Rb 4p": {"electrons_per_atom": 6.0, "centre_eV": -10.14, "lower_mark_eV": -10.8, "upper_mark_eV": -9.9}, "Sm 5d": {"electrons_per_atom": 1.8, "centre_eV": null, "lower_mark_eV": null, "upper_mark_eV": -1.1}, "Er 5d": {"electrons_per_atom": 1.8, "centre_eV": null, "lower_mark_eV": null, "upper_mark_eV": -1.1}, "S 3p": {"electrons_per_atom": 4.9, "centre_eV": -1.43, "lower_mark_eV": -2.5, "upper_mark_eV": -0.5}}, "shares_within_0.3_eV_of_the_valence_band_top_percent": {"S 3p": 95, "Er 5d": 1, "Sm 5d": 1, "the rest": 3}, "shares_within_0.3_eV_of_the_conduction_band_bottom_percent": {"Er 5d": 41, "Sm 5d": 29, "S 3p": 8, "the rest": 22}, "shares_of_the_highest_filled_state_percent": {"S 3p": 99, "the rest": 1}, "shares_of_the_lowest_empty_state_percent": {"Er 5d": 42, "Sm 5d": 29, "S 3p": 6, "the rest": 23}}, "ground_state": {"method": "r²SCAN+rVV10", "program": "our DFT code", "energy_above_hull_meV_per_atom": 3, "magnetic_order_without_4f_moments": "none"}, "notes_on_the_results": {"notes": ["Part of Sm 5d lies far down, among the s bands, which pull its lower mark down to −11.1 eV, and can pull its centre too, which comes out at −2.78 eV, so neither is given as a value.", "Part of Er 5d lies far down, among the s bands, which pull its lower mark down to −11.2 eV, and can pull its centre too, which comes out at −2.93 eV, so neither is given as a value.", "The highest energy at which Rb 4p holds most of the states is −9.58 eV, and the next band begins 6.35 eV above that."]}, "run_times": {"this_property": ["Our DFT code, r²SCAN+rVV10 single point with density of states (12 atoms, 100 k-points, 800-point k-mesh for the density of states): 60 s on 16 vCPUs (Intel Xeon)."]}}